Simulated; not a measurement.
{"formula": "BaScTe3", "space_group": "Pnma", "property": "relaxed structure and formation energy", "method": {"name": "r²SCAN+rVV10", "program": "dft"}, "notes": ["A learned potential took the relaxation's first steps, and DFT finished it. No distortion of lower symmetry was looked for, except any that an order of spins or orbitals brings, so the crystal may be unstable against one.", "The values with spin–orbit coupling rest on a further run, with no atom moved. All the others leave it out.", "The hull is built from a list of measured and predicted phases of these elements, in the same method. Most of those were relaxed by a learned potential and then loosely by DFT, which in a few left the potential's cell as it was.", "In our tests the cohesive energies of 22 transition metals missed by 0.4 eV per atom on average, and a compound carries its elements' errors in proportion.", "The states at the Fermi level are averaged over about 0.1 eV.", "A label such as Te1 counts that element's sites, in the structure's order.", "The formation energy is relative to bcc Ba, hcp Sc (ferromagnetic in r²SCAN+rVV10, unlike the real metal; the moments lower that metal by about 40 meV per Sc atom) and trigonal Te.", "Our list of phases has no other structure of this formula, so none was compared."], "values": {"formation_energy_eV_per_atom": -1.515, "energy_above_hull_meV_per_atom": 81, "cohesive_energy_eV_per_atom": 4.3, "band_gap_eV": 0.0, "states_at_fermi_level_per_eV_per_atom": 0.46, "unenhanced_sommerfeld_coefficient_mJ_per_K2_per_mol_of_atoms": 1.09, "density_g_per_cm3": 5.67, "volume_Å3_per_atom": 33.07, "magnetic_order": "none", "formation_energy_with_spin_orbit_eV_per_atom": -1.523, "band_gap_with_spin_orbit_eV": 0.0, "states_at_fermi_level_with_spin_orbit_per_eV_per_atom": 0.45, "dimensions_of_bonding": 3, "is_polar": false, "nearest_neighbours_Å": {"Sc–Te": 2.85, "Ba–Te": 3.49}, "neighbours": {"Ba": "9 Te at 3.49 to 3.88 Å", "Sc": "6 Te at 2.85 to 2.94 Å [ScTe₆ octahedron, angles 84 to 96°]", "Te1": "1 Sc at 2.85 Å and 4 Ba (2 at 3.49 and 2 at 3.50 Å)", "Te2": "2 Sc at 2.93 Å (96° apart) and 3 Ba (2 at 3.54 and 1 at 3.71 Å)", "Te3": "3 Sc (1 at 2.90 and 2 at 2.94 Å) and 2 Ba at 3.63 and 3.88 Å"}, "lowest_mixture_of_other_formulas": [{"formula": "BaSc2Te4", "space_group": "Pnma", "share_of_atoms": 0.7, "formation_energy_eV_per_atom": -1.666, "structure_is_from": "the Materials Project"}, {"formula": "BaTe2", "space_group": "I4/mcm", "share_of_atoms": 0.3, "formation_energy_eV_per_atom": -1.433, "structure_is_from": "the Materials Project"}], "energy_above_that_mixture_meV_per_atom": 81}, "structure": {"cell": {"a": 9.428, "b": 4.368, "c": 16.062}, "sites": [["Ba", "4c", 0.0769, 0.25, 0.1747], ["Sc", "4c", 0.3391, 0.25, 0.9452], ["Te", "4c", 0.2055, 0.25, 0.7863], ["Te", "4c", 0.3375, 0.25, 0.5087], ["Te", "4c", 0.4724, 0.25, 0.1077]], "relaxed_in": "r²SCAN+rVV10", "before_relaxation": {"source": "a calculated one from the Alexandria database", "space_group": "Pnma", "cell": {"a": 9.537, "b": 4.423, "c": 16.102}, "sites": [["Ba", "4c", 0.0778, 0.25, 0.1741], ["Sc", "4c", 0.3366, 0.25, 0.9436], ["Te", "4c", 0.2029, 0.25, 0.7841], ["Te", "4c", 0.3365, 0.25, 0.5066], ["Te", "4c", 0.475, 0.25, 0.1056]]}}, "notes_on_the_results": {"notes": ["Through its 9 Te, Ba shares faces with 4 Ba and 1 Sc, edges with 2 Ba and 4 Sc, and corners with 4 Ba and 5 Sc. Through its 6 Te, Sc shares a face with 1 Ba, edges with 4 Ba and 4 Sc, and corners with 5 Ba.", "No lower state came from starting with parallel spins."], "on_the_method": {"known_error": "On compounds with a large volume per atom in our tests, it missed measured formation enthalpies by 0.06 eV per atom and volumes by 1.7% on average. Its competing phases and elements may have used any of our builds. Put on one zero, their energies agreed within 0.13 meV per atom in nine of ten, but about one magnetic run in fifty ended in another state."}}, "run_times": {"relaxation_and_ground_state": ["The learned potential PET-MAD, first guess at the structure, which DFT may not use (20 atoms): 16 s on 4 vCPUs (AMD EPYC).", "r²SCAN+rVV10 single point (20 atoms, 16 k-points, spin-polarised): 1.7 min on 4 vCPUs (Intel Xeon).", "r²SCAN+rVV10 single point, 4 runs (20 atoms): from 13 s (60 k-points, light settings) to 38 s (162 k-points) on 16 vCPUs (Intel Xeon), summing to 88 s.", "r²SCAN+rVV10 relaxation (20 atoms, 56 k-points, 8 steps): 16 s on 16 vCPUs (AMD EPYC).", "r²SCAN+rVV10 single point with band energies (20 atoms, 72 k-points, bands at 96 k-points): 60 s on 16 vCPUs (Intel Xeon).", "r²SCAN+rVV10 single point with density of states (20 atoms, 32 k-points, 256-point k-mesh for the density of states): 38 s on 16 vCPUs (Intel Xeon).", "r²SCAN+rVV10+SOC single point with density of states (20 atoms, 32 k-points, 256-point k-mesh for the density of states): 2.5 min on 16 vCPUs (Intel Xeon).", "Together these used 1.7 vCPU-hours."]}}